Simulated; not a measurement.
{"formula": "BaNiO2", "space_group": "Cmcm", "property": "point defect", "of": {"defect": "interstitial O"}, "method": {"name": "r²SCAN supercell at one k-point, searched from several starting structures in PBEsol, relaxed in VASP, given its energies by single points in our DFT code, corrected for its size, and set against HSE06's band edges", "program": "VASP 6.6.1 for the supercells' structures, with our DFT code for their energies, our DFT code for the band edges and the permittivity, and pydefect 0.10.1 for the correction", "known_error": "This sort of defect wasn't checked systematically, but donors' levels deeper than 0.1 eV were 0.4 eV from measured ones on average, and anion vacancies' 0.6 eV; formation energies were 0.5 eV off for Schottky and Frenkel pairs, nearly all in halides, and a like calculation of neutral oxygen vacancies was 0.8 eV off. All those tests but the oxygen vacancies' had VASP's energies for the supercells, and not our DFT code's. The cells weren't relaxed again in our DFT code, which would usually change the energies only slightly."}, "notes": ["Charges from 0 to −2 were calculated, in a supercell of 48 atoms whose images lie 9.5 Å apart. There, at one mean-value k-point, away from Γ, VASP relaxed eleven defect structures with PBEsol, and then, with r²SCAN, the best at each charge that the defect held. A relaxation stops, often at its first step in the second functional, once it is predicted to gain under 4 meV more in the first or 8 meV in the second, and that gain is counted. One that runs out of steps may have up to 50 meV left. The size correction (after Kumagai and Oba) uses a static permittivity of 11 to 74 by axis."], "structure": {"cell": {"a": 5.707, "b": 9.254, "c": 4.75}, "sites": [["Ba", "4c", 0, 0.3449, 0.25], ["Ni", "4a", 0, 0, 0], ["O", "8g", 0.2192, 0.0795, 0.25]], "relaxed_in": "r²SCAN", "starting_structure": "a calculated one from the Materials Project"}, "values": {"host_band_gap_eV": 2.68, "stable_charges": null, "transition_levels": [{"charges": "0/-1", "above_valence_band_eV": null, "below_conduction_band_eV": null}, {"charges": "-1/-2", "above_valence_band_eV": null, "below_conduction_band_eV": null}], "formation_energy_with_fermi_level_at_valence_band_top_eV": {"0": null, "-1": null, "-2": 2.85}, "formation_energy_with_fermi_level_in_mid_gap_eV": null, "growth_for_these_energies": {"favours_the_defect": "most", "chemical_potentials_from_elements_at_0_K_eV": {"O": -1.54}, "in_equilibrium_with": ["solid BaNiO₃ from the Materials Project"]}, "opposite_growth": {"chemical_potentials_from_elements_at_0_K_eV": {"O": -2.73}, "in_equilibrium_with": ["elemental Ni", "solid BaO from the Materials Project"], "adds_to_formation_energy_eV": 1.19}, "unpaired_electrons": {"-1": 3, "-2": 2}}, "ground_state": {"method": "r²SCAN", "program": "our DFT code", "energy_above_hull_meV_per_atom": 0, "magnetic_order": "none"}, "notes_on_the_results": {"notes": ["Aligned by the mean electrostatic potential, HSE06's valence-band top lies 1.36 eV below r²SCAN's, and its conduction-band bottom 0.50 eV above r²SCAN's, whose gap is 0.82 eV with the supercell's settings. Unless it is said below, a deep level stays put while those edges move, so its depth changes by that edge's shift.", "The formation energies and levels are from single points in our DFT code with r²SCAN, at the same k-point, on the structures that VASP relaxed: the perfect cell's and the defect's at charges of 0, −1 and −2. The elements' energies are our DFT code's too, as the chemical potentials are. The structures, the spins, the orbitals that decide which states count, the band masses and the relaxation that follows a capture are VASP's. So are r²SCAN's own gap and band edges above.", "The level (0/−1) isn't given: a further hole may well be held like the one before it, but this method can't show how deeply. It isn't known whether the defect can turn positive.", "At a charge of −2, with two unpaired electrons and 74% of the atoms' spin on one Ni, it has 2 Ni at 1.95 to 2.33 Å and 4 Ba at 2.62 to 2.70 Å. At a charge of −1, with three unpaired electrons and 73% of the atoms' spin on two Ni, it has 2 Ni at 1.95 to 1.98 Å and 4 Ba at 2.71 to 2.76 Å.", "From its element at 0 K, whatever else that would form, it costs 1.54 eV less.", "The following capture's numbers are only for information, and aren't settled, since the energy of one of its two charges isn't. At a charge of −2 the defect can capture a hole from the valence-band top, which frees 1.57 eV. The energy that the atoms then give to phonons is uncertain, since before they move the captured carrier may lie partly in a band, so it isn't given, and nor is what follows from it. Any error in HSE06's gap passes into these energies.", "This method gives each carrier all of its band edge's move from r²SCAN to HSE06, or none of it, though a carrier may really take a part. Carriers that several atoms near the defect share are given none, which may leave the calculated state too low at a charge of −1. So the energy at a charge of −1 turns on that, and isn't settled. That leaves the list of stable charges, the formation energy in mid-gap and the levels (0/−1) and (−1/−2) unsettled.", "These further numbers aren't settled. By r²SCAN's own states, at 0, −1 and −2, (0/−1) lies 1.07 eV inside the valence band.", "A separate search, for the crystal's doping limits, found this defect lower, with a formation energy at the valence-band top of 4.75 eV at a charge of −3 (for a charged state, that is VASP's energy plus the two codes' difference in this study). So which charges are stable isn't settled, nor is any level or energy that this undercuts.", "These numbers aren't settled, and are only for information. The charges that came out stable are 0, −1 and −2. With the Fermi level at the valence-band top, the formation energy came out at 1.24 eV or less at a charge of 0 and 1.28 eV at −1. A bound isn't a run's energy, but that of the next charge with a weakly bound carrier added. Counted from the valence-band top, the runs put the level (−1/−2) at 1.57 eV. In mid-gap the formation energy came out at −0.06 eV.", "O₂ is taken as no richer than at 1000 K and 1 bar, and all else is at 0 K. With the Fermi level less than 1.26 eV below the conduction-band bottom its energy is below zero, so it would form until it had pushed the Fermi level back.", "Each charge's spin was chosen in PBEsol, at a k-point that splits degenerate levels, so a higher one may be the true one. Only its likeliest places were calculated, so a lower one may have been missed. Only the nearest neighbours are listed, so longer bonds may be left out. The host's Ni may turn high-spin beside a defect, which wasn't sought, so lower states may have been missed. In such a compound of Ni, HSE06's gap may be too wide as well as too narrow, and the levels' depths err with it. The edges' error also passes into the formation energies of charged states, and of those with a shallow or localised carrier.", "The remaining notes are on the crystal's structure and ground state.", "At its size, the gap in r²SCAN is typically 20 to 40% too narrow, by our tests, and can be under half the real one."]}, "run_times": {"this_property": ["Our DFT code, r²SCAN single point, 5 runs: from 6 s (8 atoms, 72 k-points) to 53 s (49 atoms, 1 k-point, spin-polarised, charged cell) on 4 vCPUs, summing to 1.9 min.", "Our DFT code, HSE06 single point with band energies (8 atoms, 126 k-points, bands at 5 k-points): 72 s on 16 vCPUs (AMD EPYC).", "Our DFT code, r²SCAN single point with band energies (8 atoms, 180 k-points, bands at 4 k-points): 7 s on 4 vCPUs (AMD EPYC).", "Our DFT code, r²SCAN DFPT Γ-point phonons, permittivity and Born charges with their ground state (8 atoms, 216 k-points, further k-points of its own for the field's response): 41 s on 16 vCPUs (AMD EPYC).", "Our DFT code, r²SCAN DFPT Γ-point phonons with their ground state (8 atoms, 756 k-points): 35 s on 16 vCPUs (AMD EPYC).", "pydefect, finite-size charge corrections, 10 runs: 2 to 3 s each on 4 vCPUs, summing to 25 s.", "Its runs, timed or not, include those on the perfect crystal, and any on an element, but not those behind its hull of competing phases."]}}